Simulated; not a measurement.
{"formula": "Ru9Zn7Sb8", "space_group": "Fm-3m", "property": "Mössbauer parameters", "of": {"nucleus": "99Ru"}, "method": {"name": "r²SCAN", "program": "dft", "known_error": "In our tests its isomer shifts missed 11 measured ones by 0.06 mm/s on average, of a range of 1.9."}, "notes": ["The parameters are for atoms at rest. Velocities are for the γ ray of 89.4 keV. The coupling is eQVzz, for the excited level's tabulated quadrupole moment Q of +231 mb (Stone, IAEA, INDC(NDS)-0833, 2021). A site's number counts its element's sites in the structure's order.", "The isomer shift is against Ru metal, from the density at the nucleus by a straight line that is fitted to the measured shifts of 11 sites. Four of those are complex ions, which we calculated in salts of our own choice. We haven't compared this nucleus's calculated couplings with measured ones.", "Spin–orbit coupling is left out, which can move the gradients at and beside Sb. In our tests it moved some heavy elements' by next to nothing, and Bi's in Bi₂Se₃ by over half."], "structure": {"cell": {"a": 11.904}, "sites": [["Ru", "4a", 0, 0, 0], ["Ru", "32f", 0.3765, 0.3765, 0.3765], ["Zn", "4b", 0.5, 0.5, 0.5], ["Zn", "24d", 0, 0.25, 0.25], ["Sb", "8c", 0.25, 0.25, 0.25], ["Sb", "24e", 0.2263, 0, 0]], "relaxed_in": "r²SCAN", "starting_structure": "a measured one from the Crystallography Open Database"}, "values": {"sites": {"Ru1": {"isomer_shift_mm_per_s": -0.65, "quadrupole_coupling_mm_per_s": 0}, "Ru2": {"isomer_shift_mm_per_s": -0.58, "quadrupole_coupling_mm_per_s": 0.28, "Vzz_1e21_V_per_m2": 3.63, "asymmetry": 0, "Vzz_axis": "along ⟨111⟩ (along its bonds to Sb and Zn)"}}, "mean_isomer_shift_mm_per_s": -0.59}, "ground_state": {"method": "r²SCAN", "program": "dft", "energy_above_hull_meV_per_atom": 0, "magnetic_order": "none"}, "notes_on_the_results": {"notes": ["By Löwdin's projections, Ru1's d orbitals hold 7.63 electrons; Ru2's d orbitals hold 7.79 electrons, and dxy + dx²−y² − (dxz + dyz)/2 − dz² is +0.06, with z along the axis of Vzz. These counts move charge from anions to cations, so they compare only between sites with like neighbours, and to about 0.03 electron. A positive imbalance makes Vzz more positive, but uneven p orbitals, which aren't counted, often outweigh it."]}, "run_times": {"this_property": ["r²SCAN single point with electric field gradients (24 atoms, 8×8×8 k-mesh): 19 s on 16 vCPUs (AMD EPYC).", "r²SCAN single point with electric field gradients (24 atoms, 6×6×6 k-mesh): 28 s on 4 vCPUs (AMD EPYC).", "r²SCAN single point (24 atoms, 6×6×6 k-mesh): 56 s on 4 vCPUs (AMD EPYC).", "Together these used 11 vCPU-minutes."]}}